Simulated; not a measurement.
{"step": "Mo(CH2CHCH2)Cp(CO)2* + H* → MoCp(CO)2* + CH3CHCH2*", "abbreviations": {"Cp": "cyclopentadienyl, C5H5"}, "face": "Mo(321)", "about": "Part of a network of reactions for the thermal atomic layer deposition of Mo on itself. The slab was cut from the crystal at rev-vdW-DF2's lattice (a = 3.149 Å), and is 8.2 Å thick, with its lowest 45% of atoms held. It has narrow (110) terraces, between close-packed steps. In rev-vdW-DF2's tests of this slab with Cl, CO and an adatom, a finer k-mesh than the energies' moved an energy of adsorption by up to 0.02 eV (0.9%), a wider cell (where the site was the same) by 0.010 eV (0.5%), and more held layers by 0.007 eV (0.4%), where the percentages are of those energies' mean size.", "method": "Plane-wave PAW DFT in our DFT code. rev-vdW-DF2 made the structures and vibrations, from starts that learned potentials proposed, and r²SCAN+rVV10, optB88-vdW and RPBE are single points on those structures. optB88-vdW is close kin to rev-vdW-DF2, so their agreement shows little, and RPBE has no dispersion, so it binds large fragments too weakly. A star marks what is adsorbed. Each fragment is alone in its cell on a clean face, where a film that grows is crowded and rough. Energies are electronic, with no zero-point energy unless they say so. The slab is Mo99, with its lowest 45 atoms held, in a cell of 1.67 nm² by 27.5 Å, with a dipole correction. Its k-mesh is 2×2 shifted for structures and 2×2 shifted for energies, which are extrapolated from a Gaussian smearing of 0.2 eV. Each energy had a search for lower electronic states. rev-vdW-DF2's also tested for a magnet, and the other methods have spin only where it found one. Wavenumbers are with the slab held still, so by the reduced mass the stretch of a bond to one of its atoms is too low, by up to about half where that atom is much the lighter. Reactants and products are each at their lowest found, and apart, from runs that aren't among those timed here. For a metal complex that any cycle doses, a whole silane, H2, O2, O3 and N2O, that is only among the forms in which it lands from the gas. Atoms count as bonded within 1.22 times the sum of their covalent radii plus 0.1 Å, and hollows of different stacking aren't told apart.", "search": "The learned potential PET-MAD began 32 scans, and refined the lowest, which it also tried at 24 other places. Another learned potential climbed from 32 copies of the lowest tops. A second search began from a low pose of Mo(CH2CHCH2)Cp(CO)2* that DFT had relaxed. DFT tried 4 of the lowest paths, and a lower one may exist. Moves between sites and conformers are taken to be faster than the step. One calculator jumped between all these structures, which is the likely cause of any warning on its trajectory's energy.", "known_errors": ["Against 15 barriers of small molecules on Ru, Rh, Ir and NiAl, derived from measurements (three are those of functionals that match molecular beams, one of them RPBE), the mean absolute error was 0.41 eV (46% of the mean size) in rev-vdW-DF2, 0.50 (55%) in r²SCAN+rVV10, 0.35 (39%) in optB88-vdW and 0.16 (18%) in RPBE. On average rev-vdW-DF2 put the 7 from the gas 0.56 eV (77%) too low, the 5 splittings on the surface 0.29 eV (31%) too low and the 3 recombinations 0.28 eV (22%) too high. In rev-vdW-DF2, 29 differences between them of over 0.2 eV (0.87 on average) were 58% off, and 86% had the right sign. So rev-vdW-DF2 missed our pass mark (0.2 eV and 25%, with differences under 50% off and 85% right in sign). RPBE met it. Trends between faces are barely tested. No measured case had a halogen, a precursor or a large ligand, or was on Mo or a silicide.", "In all 26 whole reactions that were checked against tabulated enthalpies (of metal halides, carbonyls and RuO₄), all four methods put the way from the gaseous precursor to the film too far uphill, by a mean 1.6 to 1.9 eV a molecule (47% to 57% of the mean size). Their spread doesn't show this error, and how it's shared among the steps is unknown.", "A random 162 steps were searched again on PET-MAD alone, about three times as hard and from another seed. In rev-vdW-DF2 its top was over 0.1 eV lower (about 14% of a typical barrier) in 24, and that much higher in 11. Only 10 of the lower ones were converged saddles that lead to the products, and those were at most 0.5 eV lower.", "As a test of the program alone, VASP made r²SCAN+rVV10 single points on the same structures for 1099 steps of smaller fragments without spin. Its barriers differed from our DFT code's by a mean 0.004 eV (0.6% of their mean size), and by at most 0.03."], "outcome": "The top is a saddle that was converged on DFT's forces, with a negative curvature along its mode. DFT relaxations from its two sides gave the structures before and after it. Those could stop at 0.05 eV/Å, so either may be a shelf and no true minimum. It's the highest point of a path of several stages, not all of which DFT followed.", "top_above_the_reactants_eV": {"rev-vdW-DF2": 1.42, "r²SCAN+rVV10": 1.56, "optB88-vdW": 1.22, "RPBE": 0.94, "range": "0.62 eV, 48% of their mean size (0.34 eV without RPBE)"}, "reaction_energy_eV": {"rev-vdW-DF2": -0.3, "r²SCAN+rVV10": -0.33, "optB88-vdW": -0.43, "RPBE": -0.87, "range": "0.57 eV, 118% of their mean size (0.13 eV without RPBE)", "signs": "agree"}, "rates": {"about": "By transition-state theory, at kT/h over the highest in free energy of the top and the two sides, with no tunnelling, diffusion or count of equivalent paths. Where two fragments meet, a constant is per site, and is to be multiplied by both coverages. The adsorbate's atoms vibrate harmonically on a rigid slab, with imaginary modes and those under 50 cm⁻¹ raised to that, which understates the entropy of what is loosely bound.", "°C": [200, 300, 400], "forward": {"rev-vdW-DF2_zero_point_change_to_the_top_eV": 0.1, "rev-vdW-DF2_prefactor_over_the_top_at_300_°C_per_s": "2.5e+14", "log10_rate_constant_per_s": {"rev-vdW-DF2": [-1.9, 1.0, 3.1], "r²SCAN+rVV10": [-3.4, -0.2, 2.0], "optB88-vdW": [0.3, 2.8, 4.6], "RPBE": [3.2, 5.2, 6.6], "range": [6.6, 5.4, 4.6], "range_without_RPBE": [3.7, 3.0, 2.6]}}, "backward": {"rev-vdW-DF2_zero_point_change_to_the_top_eV": -0.08, "rev-vdW-DF2_prefactor_over_the_top_at_300_°C_per_s": "1.4e+13", "log10_rate_constant_per_s": {"rev-vdW-DF2": [-4.4, -1.2, 0.9], "r²SCAN+rVV10": [-6.2, -2.7, -0.3], "optB88-vdW": [-3.6, -0.6, 1.5], "RPBE": [-5.4, -2.1, 0.2], "range": [2.6, 2.1, 1.8], "range_without_RPBE": [2.6, 2.1, 1.8]}}}, "in_rev-vdW-DF2": {"apart": {"Mo(CH2CHCH2)Cp(CO)2*": "Mo to 6 Mo; C to 3 Mo (×3); H to 1 Mo (×3); C to 1 Mo (×6); C to 2 Mo; O to 1 Mo (×2)", "H*": "H to 2 Mo", "MoCp(CO)2*": "Mo to 6 Mo; C to 1 Mo; C to 3 Mo; O to 2 Mo (×2); C to 4 Mo", "CH3CHCH2*": "C to 2 Mo (×2); H to 1 Mo"}, "along_the_path": {"before": {"eV_against_the_top_on_the_structures_mesh": -0.31, "parting_Mo1–C5_Å": 2.6, "forming_C7–H24_Å": 1.13, "bonded": "Mo to 6 Mo; C to 3 Mo (×3); H to 1 Mo; C to 1 Mo (×5); C to 2 Mo; O to 1 Mo (×2)"}, "top": {"eV_against_the_top_on_the_structures_mesh": 0.0, "parting_Mo1–C5_Å": 3.69, "forming_C7–H24_Å": 1.16, "bonded": "Mo to 6 Mo; C to 1 Mo (×5); H to 1 Mo; C to 2 Mo; C to 3 Mo (×2); O to 1 Mo (×2)"}, "after": {"eV_against_the_top_on_the_structures_mesh": -1.02, "parting_Mo1–C5_Å": 4.74, "forming_C7–H24_Å": 1.11, "bonded": "Mo to 6 Mo; C to 3 Mo (×3); H to 1 Mo; C to 1 Mo (×5); C to 2 Mo; O to 1 Mo (×2)"}}, "at_the_top": {"bonds_to_the_slab_Å": {"Mo1–Mo(s)": [2.53, 2.59, 2.89, 2.95, 2.99, 3.46], "C2–Mo(s)": [2.52], "H4–Mo(s)": [2.12], "C10–Mo(s)": [2.39], "C12–Mo(s)": [2.4], "C14–Mo(s)": [2.33], "C16–Mo(s)": [2.26], "C18–Mo(s)": [2.28, 2.59], "C20–Mo(s)": [2.13, 2.22, 2.29], "O21–Mo(s)": [2.1], "C22–Mo(s)": [2.28, 2.3, 2.38], "O23–Mo(s)": [2.12]}, "own_bonds_Å": {"C2–C5": 1.38, "C5–C7": 1.47, "C10–C12": 1.42, "C12–C14": 1.43, "Mo1–C16": 2.45, "C14–C16": 1.46, "C10–C18": 1.44, "C16–C18": 1.47, "Mo1–C20": 2.09, "C20–O21": 1.32, "Mo1–C22": 2.05, "C22–O23": 1.3, "C7–H24": 1.16}, "bader_charge_e": -2.61, "bader_charges_e": {"Mo1": 0.69, "C2": -0.22, "C5": -0.02, "C7": -0.03, "C10": -0.14, "C12": -0.1, "C14": -0.18, "C16": -0.26, "C18": -0.24, "C20": -0.13, "O21": -1.07, "C22": -0.08, "O23": -1.1}, "work_function_eV": {"clean": 4.46, "with_it": 3.96}, "d_band_centre_of_the_bonded_atoms_when_clean_eV": -0.19, "largest_move_of_a_slab_atom_Å": 0.37, "wavenumbers_cm-1": "68i 60 74 81 105 116 129 150 154 159 171 173 198 240 247 259 278 306 326 333 341 368 399 418 423 434 508 553 572 606 745 768 771 787 803 815 868 877 903 923 939 951 977 990 1032 1039 1056 1157 1164 1187 1193 1217 1251 1254 1309 1318 1365 1367 1377 1397 1472 2203 2561 2763 2905 2917 2924 3008 3034 3086 3100 3135", "structure_Å": "Mo1 0.00 0.00 0.81; C2 -4.07 -0.47 1.65; H3 -4.25 0.58 1.94; H4 -5.01 -1.06 1.41; C5 -3.13 -1.14 2.41; H6 -2.43 -0.53 3.00; C7 -2.97 -2.60 2.46; H8 -2.56 -2.95 3.42; H9 -3.90 -3.13 2.22; C10 3.45 -2.52 2.19; H11 4.48 -2.87 2.17; C12 2.30 -3.33 2.38; H13 2.30 -4.41 2.45; C14 1.15 -2.49 2.47; H15 0.16 -2.81 2.78; C16 1.58 -1.10 2.31; H17 1.05 -0.22 2.75; C18 3.04 -1.14 2.13; H19 3.69 -0.26 2.26; C20 1.60 1.30 0.44; O21 2.31 2.09 1.22; C22 -1.46 1.40 1.12; O23 -2.13 2.23 1.87; H24 -2.22 -2.94 1.65; Mo(s) 1.86 0.26 -1.39; Mo(s) -0.51 -1.14 -1.45; Mo(s) -0.24 1.99 -0.74; Mo(s) -2.57 0.47 -0.65; Mo(s) -0.39 -3.34 0.01; Mo(s) 2.01 -2.11 0.34; Mo(s) -4.91 -0.83 -0.69; Mo(s) 4.40 -0.56 0.01; Mo(s) 2.18 3.19 -0.57; Mo(s) -2.21 3.43 0.12"}}, "notes": ["Whatever has over nine atoms other than H is in a wider cell than the rest. Each energy is taken against its own cell's clean slab."], "doubts": ["Some of these results are doubtful; see the notes after them."], "notes_on_the_results": {"doubts": ["Mo(CH2CHCH2)Cp(CO)2* has a ring that lies on the slab, and holds its Mo by only one carbon, so it's well on the way to splitting."]}, "run_times": ["a search for a fragment's poses with the learned potential PET-MAD (122 atoms): 4,320 s on 16 vCPUs (Intel Xeon).", "a search for a step's saddles with the learned potential PET-MAD, 2 runs (123 atoms): 2,126 to 5,082 s each on 16 vCPUs (AMD EPYC).", "rev-vdW-DF2 search for a saddle and its ends in our DFT code, with the learned potential PET-MAD choosing the steps, 2 runs (123 atoms): 4,142 to 4,763 s each on 16 vCPUs (Intel Xeon).", "rev-vdW-DF2 relaxation of a slab in our DFT code (99 atoms): 82 s on 16 vCPUs (AMD EPYC).", "rev-vdW-DF2 single point on a slab in our DFT code, with a search for lower electronic states, 3 runs (99 to 123 atoms): 55 to 866 s each on 16 vCPUs (AMD EPYC).", "r²SCAN+rVV10 single point on a slab in our DFT code, with a search for lower electronic states, 2 runs (99 to 123 atoms): 239 to 346 s each on 16 vCPUs (AMD EPYC).", "optB88-vdW single point on a slab in our DFT code, with a search for lower electronic states, 2 runs (99 to 123 atoms): 105 to 182 s each on 16 vCPUs (AMD EPYC).", "RPBE single point on a slab in our DFT code, with a search for lower electronic states, 2 runs (99 to 123 atoms): 40 to 75 s each on 16 vCPUs (AMD EPYC).", "searches for saddles and their ends with a learned potential, and not DFT (123 atoms): 26 s on one shared H100.", "rev-vdW-DF2 force constants of an adsorbate by finite differences in our DFT code, 4 runs (123 atoms): 1,634 to 2,139 s each on 16 vCPUs (AMD EPYC, Intel Xeon)."]}